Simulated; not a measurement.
{"formula": "Li3NpCl8", "space_group": "R-3m", "property": "magnetic ground state among collinear orders", "method": {"name": "r²SCAN+rVV10", "program": "dft", "known_error": "On compounds of Ce, Yb and the actinides in our tests, it told rightly whether a magnet has a net moment or is an antiferromagnet in 29 of 41, and gave moments to 30 of 43 that have no magnetic order."}, "notes": ["The moments are spins alone, and a site's is that within a sphere whose radius is about 0.4 of its atom's shortest bond.", "A label such as Cl2 counts that element's sites, in the structure's order.", "A partly filled 5f shell has several states in r²SCAN, and a calculation can end in one that is up to 0.1 eV per atom above the lowest, with another gap and another ranking of the magnetic orders.", "The moments on neptunium are the spins alone, without the orbital moment, which opposes the spin and is usually as large or larger. The real moments on neptunium, and their order, may be quite different, or they may vanish.", "r²SCAN puts the filled 5f levels of neptunium too high and the empty ones too low, so the real gap may be much wider than r²SCAN's, as it was by 1.5 to 2 eV in our tests of three dioxides."], "caution": "Some of these results are doubtful; see the notes after them.", "values": {"magnetic_order": "ferromagnetic", "kind_of_order_is_decided_in_this_method": false, "net_moment_μB_per_formula_unit": 2.0, "magnetisation_T": 0.083, "site_moments_μB": {"Np": 2.17, "Cl2": -0.06}, "list_of_orders": [{"order": "spins opposed in 1/3 of the Np–Np pairs at 7.20 Å", "energy_meV_per_magnetic_atom": -0.4}, {"order": "spins opposed in 2/3 of the Np–Np pairs at 7.20 Å", "energy_meV_per_magnetic_atom": -0.3}, {"order": "spins opposed in all of the Np–Np pairs at 7.20 Å", "energy_meV_per_magnetic_atom": -0.2}, {"order": "parallel spins", "energy_meV_per_magnetic_atom": 0}]}, "structure": {"cell": {"a": 7.499, "c": 17.262}, "sites": [["Li", "9d", 0.5, 0, 0.5], ["Np", "3b", 0, 0, 0.5], ["Cl", "6c", 0, 0, 0.2282], ["Cl", "18h", 0.157, 0.843, 0.5858]], "relaxed_in": "r²SCAN+rVV10", "starting_structure": "a calculated one from the Alexandria database"}, "ground_state": {"method": "r²SCAN+rVV10", "program": "dft", "energy_above_hull_meV_per_atom": null}, "notes_on_the_results": {"notes": ["By their coarse meshes of k-points, the list's energies can be several meV off.", "The magnetic order is undecided, since the lowest states are too close to rank with confidence. One of them has opposed spins and no net moment, and the values are for another. The spins lie 7.2 Å or more apart and hardly couple, so they would be paramagnetic at all but the lowest temperatures.", "No state is clearly lower than this one, of those found from five collinear starts. The list's distances and energies, per Np, are from rougher runs with fewer k-points, on the structure relaxed from parallel spins. With the full k-points, and relaxed only where that promised a gain, the best other state lies 0.3 meV per Np lower. That is so slight that parallel spins are shown by convention. The gap depends on the order: in r²SCAN+rVV10 and on the same k-points, another state, with opposed spins and no net moment, has a gap that is 0.09 eV wider. The list leaves out the state without moments, which lies at +970.", "The f electrons can settle in several states here, and a plain start needn't reach the lowest. So after a first relaxation and search of the magnetic orders, the DFT code searched for it, on coarse settings and with no symmetry imposed. The r²SCAN+rVV10 structure and order were then found again, starting from that search's orbitals, which have less symmetry than the structure that is given, as the final ones may. A lower state may still exist, as in a larger cell. The starts and orders that this record tells of are the second search's. Each search of the orbitals was also tried with a negligible U, of 10⁻⁶ eV, which can change where it ends. The crystal isn't compared with competing phases, since their orbitals weren't searched in that way. The ground state wasn't run with spin–orbit coupling."]}}